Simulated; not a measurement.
{"formula": "Mg5IrAg", "space_group": "P4/mmm", "property": "optical response and colour of a metal", "method": {"name": "r²SCAN", "program": "dft", "known_error": "In our tests on 21 metals, its reflectance near 633 nm missed the measured one by 4 percentage points in the median, but by 19 to 28 in copper, TiN and AuAl₂, and in an earlier test by 38 in VN."}, "notes": ["The spectrum is that of independent particles, without local fields or spin–orbit coupling. The free electrons' damping isn't calculated, but taken as 0.1 eV. The transitions between bands are smeared by 0.1 eV, and their lifetimes, which would smooth peaks and dips, are left out.", "A reflectance is a flat surface's at normal incidence, and the colour is that of its mirror reflection in daylight. They and ε are means over polarisations. The film is free-standing and has that mean ε, and the sunlight is AM1.5G. The sphere is far smaller than the wavelength, and a value for a range is a mean over photon energy. The dip is the lowest clear local minimum from 390 to 750 nm, and its place is only rough.", "The lowest plasmon is taken as the first energy at which ε₁ rises through zero with an ε₂ under 2, or under 5 if that zero is sharp. The strongest peak of energy loss can lie far higher. Over 8 eV ε₁ often grazes zero, so the plasmon can be many eV wide, and another zero could have counted. Its energy hasn't been tested against measurement."], "structure": {"cell": {"a": 4.601, "c": 6.467}, "sites": [["Mg", "1a", 0, 0, 0], ["Mg", "4i", 0, 0.5, 0.2851], ["Ir", "1b", 0, 0, 0.5], ["Ag", "1c", 0.5, 0.5, 0]], "relaxed_in": "r²SCAN", "starting_structure": "a calculated one from the Alexandria database"}, "values": {"unscreened_plasma_energy_of_free_electrons_eV": 5.92, "least_unscreened_plasma_energy_over_polarisations_eV": 5.65, "polarisation_of_plasmon_and_onset": "none, as they are those of the mean ε", "lowest_plasmon_eV": 11.16, "interband_onset_eV": null, "reflectance_percent": {"450 nm": 57, "550 nm": 63, "633 nm": 71, "650 nm": 72}, "permittivity_at_633_nm": {"ε1": -13, "ε2": 13}, "dip_in_reflectance": {"wavelength_nm": 460, "reflectance_percent": 56}, "interband_ε2": {"0.5 eV": 43, "0.75 eV": 39, "1 eV": 31, "1.25 eV": 27, "1.5 eV": 22, "2 eV": 12, "3 eV": 10, "5 eV": 2.3}, "plasmonic_quality_−ε1/ε2_at_633_nm": 1.0, "colour_CIELAB": {"L*": 84, "a*": 4, "b*": 6, "C*": 7}, "sunlight_absorbed_by_an_opaque_piece_percent": 29, "daylight_through_a_10_nm_film_percent": 33, "width_of_hyperbolic_range_eV": 0.0, "absorption_of_a_small_sphere_in_water_um2_per_um3": {"400 to 700 nm": 20, "700 to 1350 nm": 3.9}, "mean_interband_ε2_from_800_to_2500_nm": 33}, "ground_state": {"method": "r²SCAN", "program": "dft", "energy_above_hull_meV_per_atom": 63, "magnetic_order": "none"}, "notes_on_the_results": {"notes": ["The free electrons' plasma energy is 5.92 eV (6.1 across c and 5.7 along c). With the transitions between bands, the lowest plasmon lies at 11.16 eV, where the mean ε₁ rises through zero and ε₂, with the free electrons' part, is 0.97.", "Up to 8 eV, the mean ε₂ of the transitions between bands has a local peak of 3.2 at 5.9 eV. It is already over 1 at 0.3 eV, the lowest energy that is looked at, so no onset is given. A clear window, in which it stays under 1 just above the plasmon, is looked for only where the plasmon lies under 5 eV.", "Between 0.5 and 5 eV, a small sphere of it in water absorbs with its most prominent peak at 4.60 eV, where its cross-section for each volume is 183 μm² per μm³ and ε is −3.9 + 2.6i for the polarisation that absorbs most. The sphere's plasmon needs ε₁ near −3.5 and a small ε₂."]}, "run_times": {"this_property": ["r²SCAN single point with independent-particle optics (7 atoms, 490 k-points, 245-point k-mesh for the optics, 90 bands, k·p interpolation between the k-points): 22 s on 4 vCPUs (AMD EPYC)."]}}